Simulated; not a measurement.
{"formula": "Y5GaAl2", "space_group": "I4/mcm", "property": "electric field gradients and quadrupole couplings", "method": {"name": "r²SCAN", "program": "dft", "known_error": "These runs use the DFT code's usual PAW data, as the ground state did."}, "notes": ["The gradients are for atoms at rest. Vzz is the tensor's principal value of largest size. A coupling is the size of eQVzz/h, for the isotope's tabulated quadrupole moment Q (Stone, IAEA, INDC(NDS)-0833, 2021). A site's number counts its element's sites in the structure's order.", "The gradients are those of the magnetic state, whose order, uneven filling of the orbitals or slight distortion can give a site a gradient or an asymmetry that the structure's symmetry forbids. Where it makes a site's atoms differ, the largest is given. An NQR line leaves out the hyperfine field of that order, which would split it."], "caution": "Some of these results are doubtful; see the notes after them.", "values": {"sites": {"Y1": {"Vzz_1e21_V_per_m2": 9.89, "asymmetry": 0.0}, "Y2": {"Vzz_1e21_V_per_m2": 2.48, "asymmetry": 0.27}, "Ga": {"Vzz_1e21_V_per_m2": 1.96, "asymmetry": 0.0, "isotope": "69Ga", "quadrupole_coupling_size_MHz": 8.11, "highest_NQR_line_MHz": 4.06}, "Al": {"Vzz_1e21_V_per_m2": 0.79, "asymmetry": 0.76, "Vzz_axis": "at right angles to c (towards a neighbouring Al)", "isotope": "27Al", "quadrupole_coupling_size_MHz": 2.81, "highest_NQR_line_MHz": 0.774}}}, "structure": {"cell": {"a": 7.767, "c": 14.192}, "sites": [["Y", "4c", 0, 0, 0], ["Y", "16l", 0.1699, 0.6699, 0.1485], ["Ga", "4a", 0, 0, 0.25], ["Al", "8h", 0.3794, 0.8794, 0]], "relaxed_in": "r²SCAN", "starting_structure": "a calculated one from the Alexandria database"}, "ground_state": {"method": "r²SCAN", "program": "dft", "energy_above_hull_meV_per_atom": 26, "magnetic_order": "ferromagnetic", "kind_of_order_is_decided_in_this_method": false}, "notes_on_the_results": {"notes": ["By Löwdin's projections in the DFT code, Al's p orbital along the axis of Vzz holds 0.80 electrons, and the two across it 0.94 each on average. These counts move charge from anions to cations, so they compare only between sites with like neighbours, and to about 0.03 electron. In our tests an imbalance of under 0.2 electron followed the gradient poorly.", "At Y1, Y2 and Ga, a coarser mesh of k-points may change the gradient by up to a quarter, or by 0.04 × 10²¹ V/m² where it is small.", "The remaining notes are on the crystal's structure and ground state.", "The magnetic order is undecided, since a rougher run with opposed spins, which are slight within the atomic spheres, ended near or below parallel spins and wasn't followed up. DFT often gives a metal weak moments that the real one lacks, so this one's may not be real."]}, "run_times": {"this_property": ["r²SCAN single point with electric field gradients (16 atoms, 432 k-points, spin-polarised): 10 min on 4 vCPUs (Intel Xeon).", "r²SCAN single point with electric field gradients on a coarser k-mesh as a check (16 atoms, 200 k-points, spin-polarised): 2.9 min on 4 vCPUs (Intel Xeon).", "r²SCAN single point, 2 runs (16 atoms, 200 k-points, spin-polarised): 39 to 44 s each on 16 vCPUs (AMD EPYC).", "Together these used 75 vCPU-minutes."]}}